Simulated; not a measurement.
{"step": "CH3OH* → CH3O* + H*", "face": "Ni(111)", "about": "Part of a network of reactions for the thermal atomic layer deposition of Ni on itself. The slab was cut from the crystal at rev-vdW-DF2's lattice (a = 3.497 Å), and is 6.1 Å thick, with its lowest 50% of atoms held. It's a magnet in rev-vdW-DF2, with up to 0.7 μB on an atom, and the learned potentials that proposed its structures take no spin. In rev-vdW-DF2's tests of this slab with Cl, CO and an adatom, a finer k-mesh than the energies' moved an energy of adsorption by up to 0.01 eV (0.8%), a wider cell (where the site was the same) by 0.007 eV (0.4%), and more held layers by 0.01 eV (0.6%), where the percentages are of those energies' mean size. r²SCAN+rVV10 makes the clean slab a stronger magnet than rev-vdW-DF2 does (0.81 μB an atom against 0.65), and can stand apart on it: counted from CH₄ and H₂, it puts a C atom 0.48 eV higher, against at most 0.13 on the pure metals without spin.", "method": "Plane-wave PAW DFT in our DFT code. rev-vdW-DF2 made the structures and vibrations, from starts that learned potentials proposed, and r²SCAN+rVV10, optB88-vdW and RPBE are single points on those structures. optB88-vdW is close kin to rev-vdW-DF2, so their agreement shows little, and RPBE has no dispersion, so it binds large fragments too weakly. A star marks what is adsorbed. Each fragment is alone in its cell on a clean face, where a film that grows is crowded and rough. Energies are electronic, with no zero-point energy unless they say so. The slab is Ni64, with its lowest 32 atoms held, in a cell of 0.85 nm² by 22.5 Å, with a dipole correction. Its k-mesh is 2×2 shifted for structures and 3×3 shifted for energies, which are extrapolated from a Gaussian smearing of 0.2 eV. Each energy had a search for lower electronic states. rev-vdW-DF2's also tested for a magnet, and the other methods have spin only where it found one. Wavenumbers are with the slab held still, so by the reduced mass the stretch of a bond to one of its atoms is too low, by up to about half where that atom is much the lighter. Reactants and products are each at their lowest found, and apart, from runs that aren't among those timed here. Free molecules and solids were relaxed in rev-vdW-DF2 too, in cells and meshes of their own, and each method has one cutoff for them and the slab. Atoms count as bonded within 1.22 times the sum of their covalent radii plus 0.1 Å, and hollows of different stacking aren't told apart.", "search": "The learned potential PET-MAD began 18 scans and 40 guesses with the bonds half made, and refined the lowest, which it also tried at 24 other places. Another learned potential climbed from 32 copies of the lowest tops. DFT tried 4 of the lowest paths, and a lower one may exist. Moves between sites and conformers are taken to be faster than the step. One calculator jumped between all these structures, which is the likely cause of any warning on its trajectory's energy.", "known_errors": ["Against 15 barriers of small molecules on Ru, Rh, Ir and NiAl, derived from measurements (three are those of functionals that match molecular beams, one of them RPBE), the mean absolute error was 0.41 eV (46% of the mean size) in rev-vdW-DF2, 0.50 (55%) in r²SCAN+rVV10, 0.35 (39%) in optB88-vdW and 0.16 (18%) in RPBE. On average rev-vdW-DF2 put the 7 from the gas 0.56 eV (77%) too low, the 5 splittings on the surface 0.29 eV (31%) too low and the 3 recombinations 0.28 eV (22%) too high. In rev-vdW-DF2, 29 differences between them of over 0.2 eV (0.87 on average) were 58% off, and 86% had the right sign. So rev-vdW-DF2 missed our pass mark (0.2 eV and 25%, with differences under 50% off and 85% right in sign). RPBE met it. Trends between faces are barely tested. No measured case had a halogen, a precursor or a large ligand, or was on Mo or a silicide.", "A random 162 steps were searched again on PET-MAD alone, about three times as hard and from another seed. In rev-vdW-DF2 its top was over 0.1 eV lower (about 14% of a typical barrier) in 24, and that much higher in 11. Only 10 of the lower ones were converged saddles that lead to the products, and those were at most 0.5 eV lower.", "As a test of the program alone, VASP made r²SCAN+rVV10 single points on the same structures for 1099 steps of smaller fragments without spin. Its barriers differed from our DFT code's by a mean 0.004 eV (0.6% of their mean size), and by at most 0.03."], "outcome": "The top is a saddle that was converged on DFT's forces, with a negative curvature along its mode. DFT relaxations from its two sides gave the structures before and after it. Those could stop at 0.05 eV/Å, so either may be a shelf and no true minimum.", "top_above_the_reactants_eV": {"rev-vdW-DF2": 0.9, "r²SCAN+rVV10": 0.88, "optB88-vdW": 0.95, "RPBE": 1.06, "range": "0.18 eV, 19% of their mean size (0.07 eV without RPBE)"}, "top_above_the_free_molecule_eV": {"rev-vdW-DF2": 0.32, "r²SCAN+rVV10": 0.13, "optB88-vdW": 0.32, "RPBE": 1.06, "range": "0.93 eV, 203% of their mean size (0.19 eV without RPBE)", "signs": "agree"}, "reaction_energy_eV": {"rev-vdW-DF2": -0.59, "r²SCAN+rVV10": -0.82, "optB88-vdW": -0.56, "RPBE": -0.31, "range": "0.51 eV, 89% of their mean size (0.26 eV without RPBE)", "signs": "agree"}, "rates": {"about": "By transition-state theory, at kT/h over the highest in free energy of the top and the two sides, with no tunnelling, diffusion or count of equivalent paths. Where two fragments meet, a constant is per site, and is to be multiplied by both coverages. The adsorbate's atoms vibrate harmonically on a rigid slab, with imaginary modes and those under 50 cm⁻¹ raised to that, which understates the entropy of what is loosely bound.", "°C": [200, 300, 400], "forward": {"rev-vdW-DF2_zero_point_change_to_the_top_eV": -0.22, "rev-vdW-DF2_prefactor_over_the_top_at_300_°C_per_s": "6.9e+12", "log10_rate_constant_per_s": {"rev-vdW-DF2": [5.5, 6.9, 7.8], "r²SCAN+rVV10": [5.8, 7.1, 8.0], "optB88-vdW": [5.0, 6.4, 7.4], "RPBE": [3.8, 5.4, 6.6], "range": [2.0, 1.7, 1.4], "range_without_RPBE": [0.8, 0.7, 0.6]}}, "backward": {"rev-vdW-DF2_zero_point_change_to_the_top_eV": -0.11, "rev-vdW-DF2_prefactor_over_the_top_at_300_°C_per_s": "1.2e+14", "log10_rate_constant_per_s": {"rev-vdW-DF2": [-0.8, 1.9, 3.8], "r²SCAN+rVV10": [-3.0, 0.1, 2.3], "optB88-vdW": [-1.1, 1.7, 3.6], "RPBE": [0.5, 3.0, 4.7], "range": [3.5, 2.9, 2.4], "range_without_RPBE": [2.2, 1.8, 1.5]}}, "from_the_gas": {"about": "Of an ideal gas that is trapped at every collision, and then either leaves or takes this step, on 15 sites a nm².", "collisions_per_site_and_s_at_10_Pa": [14000.0, 13000.0, 12000.0], "log10_chance_per_collision": {"rev-vdW-DF2": [-4.9, -4.4, -4.1], "r²SCAN+rVV10": [-2.8, -2.7, -2.6], "optB88-vdW": [-4.9, -4.4, -4.0], "RPBE": [-12.8, -10.9, -9.6], "range": [10.0, 8.2, 7.0], "range_without_RPBE": [2.1, 1.7, 1.5]}}}, "in_rev-vdW-DF2": {"apart": {"CH3OH*": "O to 1 Ni", "CH3O*": "O to 3 Ni", "H*": "H to 3 Ni"}, "along_the_path": {"before": {"eV_against_the_top_on_the_structures_mesh": -0.9, "parting_O5–H6_Å": 0.98, "bonded": "O to 1 Ni"}, "top": {"eV_against_the_top_on_the_structures_mesh": 0.0, "parting_O5–H6_Å": 1.31, "bonded": "O to 2 Ni; H to 1 Ni"}, "after": {"eV_against_the_top_on_the_structures_mesh": -1.43, "parting_O5–H6_Å": 2.71, "bonded": "O to 3 Ni; H to 3 Ni"}}, "at_the_top": {"bonds_to_the_slab_Å": {"O5–Ni(s)": [2.05, 2.16], "H6–Ni(s)": [1.82]}, "own_bonds_Å": {"C1–H2": 1.1, "C1–H3": 1.1, "C1–H4": 1.1, "C1–O5": 1.45}, "bader_charge_e": -0.29, "bader_charges_e": {"C1": 0.45, "H2": 0.03, "H3": 0.03, "H4": 0.03, "O5": -1.01, "H6": 0.18}, "work_function_eV": {"clean": 5.33, "with_it": 4.62}, "d_band_centre_of_the_bonded_atoms_when_clean_eV": -1.46, "moment_of_the_cell_μB": {"clean": 41.45, "with_it": 41.29}, "largest_move_of_a_slab_atom_Å": 0.11, "wavenumbers_cm-1": "1272i 52 72 89 173 216 269 528 928 1072 1112 1166 1398 1428 1434 2938 3018 3022", "structure_Å": "C1 0.00 0.00 3.00; H2 1.04 -0.34 3.09; H3 -0.67 -0.81 3.31; H4 -0.16 0.89 3.63; O5 -0.26 0.35 1.62; H6 -1.46 0.04 1.17; Ni(s) -0.29 -0.91 0.01; Ni(s) 0.91 1.31 0.08; Ni(s) -1.65 1.38 -0.04"}}, "notes": ["No barrier was sought between the gas and its adsorbed state."], "run_times": ["a search for a fragment's poses with the learned potential PET-MAD (70 atoms): 175 s on 16 vCPUs (Intel Xeon).", "a search for a step's saddles with the learned potential PET-MAD (70 atoms): 1,826 s on 16 vCPUs (Intel Xeon).", "rev-vdW-DF2 search for a saddle and its ends in our DFT code, with the learned potential PET-MAD choosing the steps, 2 runs (70 atoms): 856 to 1,749 s each on 16 vCPUs (AMD EPYC, Intel Xeon).", "rev-vdW-DF2 relaxation of a slab in our DFT code (64 atoms): 78 s on 16 vCPUs (AMD EPYC).", "rev-vdW-DF2 single point on a slab in our DFT code, with a search for lower electronic states, 3 runs (64 to 70 atoms): 145 to 235 s each on 16 vCPUs (AMD EPYC, Intel Xeon).", "r²SCAN+rVV10 single point on a slab in our DFT code, with a search for lower electronic states, 2 runs (64 to 70 atoms): 417 to 550 s each on 16 vCPUs (AMD EPYC, Intel Xeon).", "optB88-vdW single point on a slab in our DFT code, with a search for lower electronic states, 2 runs (64 to 70 atoms): 158 to 534 s each on 16 vCPUs (AMD EPYC, Intel Xeon).", "RPBE single point on a slab in our DFT code, with a search for lower electronic states, 2 runs (64 to 70 atoms): 286 to 316 s each on 16 vCPUs (Intel Xeon).", "searches for saddles and their ends with a learned potential, and not DFT (70 atoms): 23 s on one shared H100.", "rev-vdW-DF2 force constants of an adsorbate by finite differences in our DFT code (70 atoms): 990 s on 16 vCPUs (AMD EPYC)."]}